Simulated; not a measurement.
{"formula": "BaGe", "space_group": "I4_1/amd", "property": "plasma frequency and Fermi velocity", "method": {"name": "r²SCAN", "program": "The DFT code and BoltzTraP2 26.3.1", "known_error": "In our tests on 28 metals, its plasma frequencies missed the measured ones by 13% in the median and were mostly too high, most of all in the magnets Fe and FeSn, at 1.7 and 2.6 times the measured."}, "notes": ["BoltzTraP2 interpolated the bands from 1223 irreducible k-points. The sums over the Fermi surface are at 300 K, without spin–orbit coupling. The plasma frequency is Drude's, unscreened. All electrons are taken to have one mean free path λ, which isn't calculated. Correlations that make electrons heavier are left out."], "values": {"plasma_frequency_eV": 2.46, "rms_fermi_velocity_1e5_m_per_s": 6.02, "resistivity_times_mean_free_path_1e-16_ohm_m2": 50.4, "lowest_plasma_frequency_eV": 0.59, "highest_plasma_frequency_eV": 2.98, "resistivity_times_mean_free_path_along_best_axis_1e-16_ohm_m2": 34.4, "resistivity_times_mean_free_path_along_worst_axis_1e-16_ohm_m2": 737}, "structure": {"origin_choice": 2, "cell": {"a": 4.703, "c": 24.327}, "sites": [["Ba", "8e", 0, 0.25, 0.0683], ["Ge", "8e", 0, 0.25, 0.2192]], "relaxed_in": "r²SCAN", "starting_structure": "a calculated one from the Alexandria database"}, "ground_state": {"method": "r²SCAN", "program": "dft", "energy_above_hull_meV_per_atom": 52, "magnetic_order": "none"}, "notes_on_the_results": {"notes": ["The plasma frequency is 2.98 eV in the ab plane and 0.59 along c, with a root mean square of 2.46. On their own k-mesh, these sums have 0.21 states per eV and atom at the Fermi level.", "The resistivity times λ is 34.4 × 10⁻¹⁶ Ω m² in the ab plane and 737 along c, with a harmonic mean of 50.4.", "The remaining notes are on the crystal's structure and ground state.", "The crystal lies 52 meV per atom above another structure of this formula, a measured one (COD 2311050) in space group Cmcm."]}, "run_times": {"this_property": ["r²SCAN single point with band energies (8 atoms, 243 k-points, bands at 40 k-points): 16 s on 4 vCPUs (Intel Xeon).", "r²SCAN single point with band energies, 8 runs (8 atoms, 243 k-points): from 8 s (bands at 87 k-points) to 25 s (bands at 1,223 k-points) on 16 vCPUs, summing to 96 s.", "BoltzTraP2, band interpolation and Boltzmann transport, 5 runs (8 atoms, 4 bands): from 3 s (87 irreducible k-points) to 10 s (1,223 irreducible k-points) on 4 vCPUs (AMD EPYC), summing to 25 s.", "Together these used 28 vCPU-minutes."]}}